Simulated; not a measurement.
{"material": "amorphous Hf₀.₅Mg₀.₅O₀.₉₁N₀.₃₉ on 4H-SiC", "family": "amorphous insulators on GaN and silicon carbide", "design": {"channel": "4H-SiC", "host": "Hf", "guest": "Mg", "share": 0.5, "nitrogen": 0.3}, "what": "band alignment of amorphous Hf₀.₅Mg₀.₅O₀.₉₁N₀.₃₉ on 4H-SiC(0001)", "method": "The line-up is the mean of 10 stacks in r²SCAN, and the insulator's edges are the median of 6 vibrating cells in dielectric-dependent PBE0. All were quenched with the learned potential PET-MAD. The channel's edges are HSE06's, with spin–orbit coupling. The code is our DFT code, but for the channel's lattice and spin–orbit shift and the permittivity, which are VASP's. The interfaces are abrupt, with no interlayer. A stack has a gap if r²SCAN gives it over 0.3 eV at its one k-point. The others are averaged in, and the barriers are unsound if they are the majority. The optical permittivity is from r²SCAN in VASP.", "check_against_measurements": {"summary": "Barriers for holes were compared with 18 photoemission values from three groups, mostly of simple oxides on GaN. A change of insulator within one group's values was 0.63 eV off, against 1.03 eV for predicting no change, but among the metal oxides alone it was hardly better than predicting no change. Barriers for electrons failed the same check (1.6 eV off, no better than no change), and oxynitrides, the interface's own dipole and the other properties are unchecked.", "properties": {"barrier for holes": {"bar": "missed, with an error in a change of 0.63 eV, where 0.5 was allowed and predicting no change gives 1.03", "least_change_taken_as_resolved": "0.65 eV"}}, "failed": {"barrier for electrons": "an error in a change of 1.63 eV, against a bar of 0.50 and 1.60 for predicting no change"}}, "known_limit": "Against 12 measured cases on GaN and SiC, ten of this method's conduction edges were within about 0.8 eV, as often high as low. MgO's was about 3 eV too low, and that of an oxide of Al and Ti 1.5 eV too high. So a change in the barrier for electrons between insulators was no better than predicting none.", "caveats": ["By our own rule, a cell is partly crystallised if its cations' strongest Bragg peak is over half a perfect crystal's. Glassy ones have 0.15 to 0.4 of it, and some lie between.", "The hybrid's gaps of these glasses can miss those of real films by about 2 eV either way. Silica's is 9.9 eV against a measured 8.9 (Afanas'ev and Stesmans, 2000), and MgO's barriers on GaN are 2.3 eV for holes and 0.1 for electrons, against a measured 1.2 and 2.8 (Supardan and colleagues, 2019)."], "why_null": "On GaN, this method put the conduction edge about 3 eV too low for MgO, and 1.5 eV too high for an oxide of Al and Ti, so it gives no barrier for electrons for insulators like those.", "against_photoemission": "This very pair wasn't compared. In the check's Al₂Hf₂O₇ on 4H-SiC, the insulator's conduction edge over the channel's valence edge is 0.24 eV below one group's measured value, and the barrier for holes is 1.01 eV above one group's measured value. In the check's HfO₂ on 4H-SiC, the insulator's conduction edge over the channel's valence edge is 0.23 eV above one group's measured value, and the barrier for holes is 0.57 eV above one group's measured value. Nitrogen moves the valence edge, and this design may miss by another amount.", "percent_of_stacks_with_a_gap": 90.0, "channel_gap_ev": 3.137, "values": {"electron_barrier_ev": null, "hole_barrier_ev": 1.153, "insulator_gap_ev": 4.357, "density_g_cm3": 6.97, "optical_permittivity": 4.348}, "standard_errors_of_sampling": {"electron_barrier_ev": null, "hole_barrier_ev": 0.155, "insulator_gap_ev": 0.081, "density_g_cm3": 0.074, "optical_permittivity": 0.049}, "partly_crystallised_but_counted_with_the_rest": {"stacks": "1 of 10", "cells_of_the_glass": "0 of 6"}, "definitions": "The barrier for holes is the channel's valence edge less the insulator's, and that for electrons is the insulator's conduction edge less the channel's. By our own rule, the glass's valence edge passes over one filled level for every 20 anions, which in oxides usually puts it 0.2 to 0.7 eV under the highest, and with nitrogen can put it further. Its conduction edge passes over up to as many empty levels that are spread over fewer than ten atoms.", "run_times": ["r²SCAN and HSE06 on the channel's crystal in our DFT code (8 atoms): 8 s on 16 vCPUs (Intel Xeon).", "melt, quench and vibrations of the glass with PET-MAD, 6 runs (115 atoms): 2,309 to 3,335 s each on 4 vCPUs (AMD EPYC).", "r²SCAN relaxation of the glass in our DFT code, 6 runs (115 atoms): 183 to 632 s each on 16 vCPUs (AMD EPYC, Intel Xeon).", "levels of the glass in our DFT code, once with HSE06 and twice with dielectric-dependent PBE0, 6 runs (115 atoms): 439 to 1,338 s each on 16 vCPUs (AMD EPYC, Intel Xeon).", "melt and quench of the insulator on the channel with PET-MAD, 10 runs (289 atoms): 1,549 to 2,110 s each on 16 vCPUs (AMD EPYC).", "r²SCAN relaxation of the stack in our DFT code, 10 runs (385 atoms): 324 to 652 s each on 16 vCPUs (Intel Xeon)."]}